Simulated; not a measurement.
{"formula": "Sc2W3Ge4", "space_group": "P2_1/c", "property": "Bader charges", "method": {"name": "r²SCAN, with Bader's analysis of the density", "program": "our DFT code", "known_error": "In our tests on over 100 crystals, our DFT code's and VASP's mean charges of an element differed by 0.01 e in the median, and by about 0.3 e at most, in perchlorates, where our DFT code's match a calculation with all the electrons."}, "notes": ["Sites are numbered by element in the order of the structure's list, and are given only where an element's atoms differ by 0.05 e or more.", "A Bader charge is not an oxidation state: in a salt it's usually smaller, and in an alloy it also counts how the atoms share the space.", "Our own script averages the atoms' charges, and gives any maximum of the density on a bond between two like atoms of a non-metal or metalloid to those atoms.", "Electrons between the atoms, as in an electride, count as an atom's unless the density has a maximum there.", "The values leave out spin–orbit coupling."], "structure": {"cell": {"a": 6.802, "b": 6.893, "c": 6.704, "beta": 109.22}, "sites": [["Sc", "4e", 0.3107, 0.173, 0.4458], ["W", "2a", 0, 0, 0], ["W", "4e", 0.2524, 0.6586, 0.2556], ["Ge", "4e", 0.0039, 0.1369, 0.6324], ["Ge", "4e", 0.4133, 0.5421, 0.6516]], "relaxed_in": "r²SCAN", "starting_structure": "a calculated one from the Alexandria database"}, "values": {"mean_charges_e": {"Sc": 1.52, "W": 0.22, "Ge": -0.92}, "charges_of_unlike_sites_e": {"Ge1": -0.84, "Ge2": -1.01}, "mean_basin_volumes_Å3": {"Sc": 11.0, "W": 17.6, "Ge": 18.4}}, "ground_state": {"method": "r²SCAN", "program": "our DFT code", "energy_above_hull_meV_per_atom": 48, "magnetic_order": "none"}, "run_times": {"this_property": ["Our DFT code, r²SCAN single point with Bader charges (18 atoms, 336 k-points): 43 s on 16 vCPUs (Intel Xeon)."]}}